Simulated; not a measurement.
{"defect": "Si in place of Ga", "passivant": "H", "place": "3.3 Å into the GaN from interface 1, the Ga face, (0001), of GaN under SiO₂", "stack": "SiO₂ on the polar faces of GaN", "series": ["H beside an impurity on one Ga site of GaN (at Ga116) in a stack of SiO₂ on the polar faces of GaN, by the impurity", "H beside Si on the Ga site of GaN in a stack of SiO₂ on the polar faces of GaN, by its depth at interface 1, the Ga face, (0001), of GaN under SiO₂"], "model": "The clean cell has 266 atoms and is 11.5 × 11.5 Å in the plane. It repeats 12 Å of GaN and 13 Å of amorphous SiO₂, with no vacuum. In the plane the GaN has r²SCAN's lattice constant (a = 3.184 Å). The film is one small, fully bonded network of about 2.3 g/cm³, which stands in for the glass. Interface 1 has 12 Ga–O bonds to the film. Interface 2 has seven N–Si and four N–Ga bonds to the film, with four Ga atoms in the film beside it. Both faces' bonding was chosen by counting electrons, to fill every bond and to offset the crystal's polarisation. The cell has one threefold Ga atom and three threefold O atoms. The cell is one of 48 networks that were annealed by switching bonds under a model of springs, with six H atoms on chosen sorts of site. The learned potential PET-MAD relaxed the lowest, and r²SCAN chose among eight for a low energy, a clean gap, a small field in the channel and a usual density. The cell was aged until 47 anneals and pushes with PET-MAD proposed nothing that r²SCAN put 0.01 eV lower. r²SCAN then relaxed its atoms and its period. A real interface has many local structures, and this is only one.", "method": "Plane-wave PAW DFT in our DFT code, with waves that fade out about a cutoff of 510 eV and end at 561, the one k-point (¼, ¼, ¼) and 0.01 eV of Gaussian smearing. The meta-GGA r²SCAN and the screened hybrid HSE06 each relaxed all the atoms, at a fixed lattice. The learned potential PET-MAD, which knows no charge, relaxed 52 starts of the bare defect and 84 with the passivant, and proposed their forms. Rough neutral single points, and then the relaxed states' orbitals, suggested which charges could be stable with the Fermi level between about -0.3 and 3.5 eV on HSE06's scale below. No charge past ±4 was tried, nor past ±2 in a cell that differs from the clean one only by an O atom or an added H. r²SCAN relaxed the likeliest forms, and any that were built by rule, with the charge +3, +2, +1, 0 or −1 when bare and +2, +1 or 0 with the passivant. In each charge that the bare defect or the passivated one held, it also relaxed any new form among the lowest two that another learned potential found from those forms and 32 or more distortions. For the bare and the passivated defect that search had two rounds, whose starts and forms are counted together, repeats included. The second had more and other distortions, and handed up to twice as many forms to r²SCAN. Since the first binding energies suggested that the two cells had settled differently, each was then also started from the other's stable states, with the passivant taken out or put in as ions. HSE06 relaxed the lowest of them, and further starts. Each charge's lowest state was then solved again with a free spin and a search for lower electronic states. A charge counts only if it stays at the defect, and its periodic images are removed by this study's own solution of Komsa and Pasquarello's model for layered dielectrics. The single points are only of the charges that HSE06 holds. So small a cell can't show a shallow level. A layer's band edges are calculated apart, in the same functional on a k-mesh, and lined up by the potential at its inner atoms. They are the bulk material's, and lack a thin layer's confinement, though a monolayer's are those of the lone sheet. A crystal's have r²SCAN's shift from spin–orbit coupling, which nothing else has, and a glass's lie in the tails of its bands. No energy has vibrations or temperature.", "known_errors": "Against 10 measured activation energies of H₂'s reaction with dangling bonds and of the H's loss, with zero-point terms, HSE06 was 0.35 eV off on average (16% of their size). That missed our marks, but beat predicting no change between like cases. The others' mean misses were: HISS 0.36 eV (17%), r²SCAN 0.39 eV (18%). At the Si and Ge of a channel, its barriers counted from H₂ in the gas were on average 0.33 eV too low (21%), and its energies to free an H atom 0.48 eV too high (18%). Some of the measured barriers count from H₂ dissolved in the oxide, which could move that first error by 0.1 eV (6%) either way. Those are all in Si, SiGe, SiC or SiO₂, and no other material's, passivant's or step's energy was checked. r²SCAN's anharmonic X–H stretches were on average 2.6% from 12 measured ones, some of them on free surfaces. That failed our check, as it did no better between like cases than predicting no change. Against 10 measured levels of dangling bonds at Si and SiC under SiO₂, HSE06 was 0.58 eV off on average (28% of the gap). That failed our check, as it did no better between like cases than predicting no change. On Si its +1/0 levels were on average 0.31 eV too low (28%), and its 0/−1 levels 0.13 eV too high (12%). On SiC those of a C adatom over a second-layer C, which may not be the measured centre, were 2.01 eV too high (62%). On the hollow site, which was tried afterwards, its +1/0 level was 0.43 eV too low (13%), and its 0/−1 level 0.92 eV too high (28%). Against 46 measured levels of main-group defects in bulk crystals, placed in the middle of such stacks' channels, HSE06 gave a value for 43, and was 0.13 eV off on average (7% of the gap). That missed our marks, but beat predicting no change between like cases. Against 24 measured levels of transition metals placed likewise, HSE06 was 0.18 eV off on average (13% of the gap). That passed our check. Against 9 measured levels in insulators, which are less surely assigned, HSE06 gave a value for 7, and was 0.54 eV off on average (8% of the insulator's calculated gap), mostly too low. That missed our marks, but beat predicting no change between like cases. Against 36 measured valence offsets at insulators, HSE06 was 0.73 eV off on average (36% of their size), mostly too low. That missed our marks, but beat predicting no change between like cases. HSE06's isotropic hyperfine couplings were a median of 22% from 9 measured ones. That missed our marks, but beat predicting no change between like cases. This stack's HSE06 barrier for holes from GaN into amorphous SiO₂, at its (0001) face, is 1.16 eV (53%) under the median of 4 laboratories' measurements, which span 1.4 eV. This stack's HSE06 barrier for holes from GaN into amorphous SiO₂, at its (000-1) face, is 1.60 eV (60%) under the median of 2 laboratories' measurements, which span 1.1 eV. This stack's HSE06 barrier for electrons from GaN into amorphous SiO₂, at its (0001) face, is 0.31 eV (11%) over one laboratory's measurement. This stack's HSE06 barrier for electrons from GaN into amorphous SiO₂, at its (000-1) face, is 1.10 eV (52%) over one laboratory's measurement. A 4×4 k-mesh moved r²SCAN's formation energies of seven defects by up to 0.03 eV (about 1%) in a stack on Si that is 12 Å wide, and a Si vacancy's by 0.18 eV (about 5%) in one of 11 Å. The search for forms had one round unless the method says two, and it can miss a lower one, above all in a glass. After one round, a harder search put some charge over 0.1 eV lower in r²SCAN in 18 of 70 random defects, by 0.55 eV on average (19% of those formation energies) and up to 1.3. After two, a third round did so in 8 of 50 others, by 0.47 eV on average (23% of those formation energies) and up to 1.0. A state with fewer than two unpaired electrons had our DFT code's light search for lower electronic states, and its standard one lowered none of 180 such states. In 139 defects, VASP's r²SCAN levels on the same structures differed by 0.02 eV on average (0.8% of the first layer's HSE06 gap). In 73 cases drawn at random, a wider search from another seed found a passivated form over 0.1 eV lower in r²SCAN for 21, by up to 3.44 eV (74% of its binding energy). In 69 cases, VASP's r²SCAN binding energy on the same structures differed by 0.03 eV on average (0.5%).", "notes": ["The lone interstitial: In HSE06's charge +1 it brings the new bonds N8–Ga53 and N68–H267. In HSE06's charge −1 it brings the new bonds Ga48–H267, Ga55–H267 and Ga58–H267.", "Bare: At a level outside the gap of GaN, one of the two charges would in time give its carrier to those bands. It stays at the defect here, since this thin cell's gap is wider or its own atoms hold it.", "With the passivant: In charge +1 it lies 2.3 Å into the GaN from interface 1, the Ga face, (0001), of GaN under SiO₂."], "conventions": "Edges, levels and orbitals count from each functional's own valence edge of GaN, where that layer comes nearest to the bare defect, though a lone interstitial inside that layer counts from the edge at its own place. A built-in field makes that edge vary with depth, which moves any energy that changes the charge. A binding energy is what it takes to remove the passivant, and a reaction energy is negative where passivation gives energy off. An energy at an edge or at mid-gap has the Fermi level there in GaN, and each defect in its lowest held charge. Atoms keep their numbers in the clean stack, added ones follow those, and z runs across the layers. Each near atom is at its periodic image nearest the defect, so a bond may cross the cell's edge. An IAO charge is an atom's charge in our DFT code's intrinsic atomic orbitals.", "band_edges_eV": {"HSE06": {"GaN": {"valence": 0.0, "conduction": 3.21}, "amorphous SiO₂": {"valence": -1.03, "conduction": 6.45}}, "HISS": {"GaN": {"valence": 0.0, "conduction": 4.06}, "amorphous SiO₂": {"valence": -1.32, "conduction": 7.22}}, "TASK": {"GaN": {"valence": 0.0, "conduction": 3.11}, "amorphous SiO₂": {"valence": -0.9, "conduction": 7.6}}, "r²SCAN": {"GaN": {"valence": 0.0, "conduction": 2.36}, "amorphous SiO₂": {"valence": -0.76, "conduction": 5.61}}, "G₀W₀ from HSE06, in the bulk crystal, on HSE06's scale, with no like correction to the defect's levels": {"known_error": "G₀W₀'s edges aren't shown to be better than the hybrids'. It has no vertex terms or vibrations, its gap of Si is 1.41 eV, or 26% over the 1.12 measured at room temperature, and a start from r²SCAN made seven crystals' gaps 6 to 15% narrower.", "GaN": {"valence": -0.8, "conduction": 3.11}}}, "binding_energy_eV": {"against a free H atom": {"with both in charge +1": {"HSE06": 0.96, "HISS": 0.92, "r²SCAN": 1.13}, "with both in charge 0": {"HSE06": 1.25, "HISS": 1.18, "r²SCAN": 1.28}, "at the valence edge": {"HSE06": 3.27, "HISS": 3.65, "r²SCAN": 2.71}, "at mid-gap": {"HSE06": 1.67, "HISS": 1.62, "r²SCAN": 1.53}, "at the conduction edge": {"HSE06": 1.25, "HISS": 1.18, "r²SCAN": 1.28}}, "against interstitial H, as found at one place 4.8 Å into the GaN": {"at the valence edge, where HSE06 gives that the charge +1": {"HSE06": 0.32, "r²SCAN": 0.28}, "at mid-gap, where HSE06 gives that the charge +1": {"HSE06": 0.32, "r²SCAN": 0.28}, "at the conduction edge, where HSE06 gives that the charge −1": {"HSE06": 0.75, "r²SCAN": 0.93}}}, "reaction_energy_at_mid-gap_eV": {"exchanging atoms with H₂ molecules": {"HSE06": 0.6, "HISS": 0.64, "r²SCAN": 0.81}}, "effect on the gap of GaN": {"bare, it has a deep level in the gap; with the passivant, it has a deep level in the gap": ["HSE06", "HISS", "TASK", "r²SCAN"]}, "lowest_held_charges_as_the_Fermi_level_rises_through_that_gap": {"bare": {"HSE06": ["+1", "0"], "HISS": ["+1", "0"], "TASK": ["+1", "0"], "r²SCAN": ["+1", "0"]}, "passivated": {"HSE06": ["+2", "+1", "0"], "HISS": ["+2", "+1", "0"], "TASK": ["+2", "+1", "0"], "r²SCAN": ["+2", "+1", "0"]}}, "charge_transition_levels_eV": {"bare": {"+1/0": {"HSE06": 2.94, "HISS": 3.42, "TASK": 2.36, "r²SCAN": 2.24}, "0/−1": {"HSE06": 3.6, "HISS": 4.17, "TASK": 3.35, "r²SCAN": 2.98}}, "passivated": {"+2/+1": {"HSE06": 2.31, "HISS": 2.73, "TASK": 1.84, "r²SCAN": 1.57}, "+1/0": {"HSE06": 2.65, "HISS": 3.16, "TASK": 2.36, "r²SCAN": 2.09}}}, "agreement_of_the_functionals": {"spread_of_the_binding_energy_at_mid-gap": "0.14 eV, or 8% of HSE06's binding energy", "all_give_the_reaction_with_the_elements_one_sign": true}, "bare_at_mid-gap_in_HSE06": [{"charge": "+1", "net_spin_moment_mu_B": 0, "atoms": [{"atom": "Si267", "bonds_angstrom": {"N98": 1.771, "N102": 1.772, "N99": 1.793, "N131": 1.815}, "bond_angles_degrees": [108.8, 108.9, 109.0, 109.1, 110.3, 110.7], "iao_charge": 1.43}], "new_bonds_angstrom": {"N98–Si267": 1.77, "N99–Si267": 1.79, "N102–Si267": 1.77, "N131–Si267": 1.81}, "largest_move_of_a_host_atom_angstrom": {"within 5 Å": 0.23, "beyond": 0.08}, "included_correction_for_periodic_images_eV": 0.09}], "passivated_in_HSE06": [{"charge": "+2", "net_spin_moment_mu_B": 0, "atoms": [{"atom": "Si267", "bonds_angstrom": {"N102": 1.748, "N98": 1.762, "N99": 1.766, "N131": 1.828}, "bond_angles_degrees": [104.4, 105.6, 109.8, 110.6, 112.6, 113.4], "iao_charge": 1.45}, {"atom": "H268", "bonds_angstrom": {"N131": 1.015}, "iao_charge": 0.29}, {"atom": "N131", "bonds_angstrom": {"H268": 1.015, "Si267": 1.828, "Ga144": 1.931, "Ga147": 2.082}, "bond_angles_degrees": [103.3, 104.2, 106.2, 108.0, 113.6, 120.6], "iao_charge": -0.84, "iao_charge_in_the_clean_stack": -0.85}, {"atom": "Ga143", "bonds_angstrom": {"O229": 1.781, "H156": 1.789, "N125": 1.972, "N128": 1.984}, "bond_angles_degrees": [85.3, 99.7, 101.7, 112.6, 123.8, 126.0], "iao_charge": 0.91, "iao_charge_in_the_clean_stack": 0.97}], "new_bonds_angstrom": {"N98–Si267": 1.76, "N99–Si267": 1.77, "N102–Si267": 1.75, "N131–Si267": 1.83, "N131–H268": 1.01, "Ga143–H156": 1.79}, "broken_bonds_angstrom": {"N131–Ga143": 3.22}, "largest_move_of_a_host_atom_angstrom": {"within 5 Å": 0.97, "beyond": 0.18}, "included_correction_for_periodic_images_eV": 0.35, "near_atoms_angstrom": {"N131": [0.38, -0.03, 0.74], "Si267": [0.31, -0.15, -1.09], "H268": [0.15, -0.97, 1.04], "Ga144": [-1.08, 1.13, 1.26], "N99": [-0.94, 0.99, -1.59], "N98": [-0.13, -1.79, -1.56], "N102": [1.91, 0.3, -1.62], "Ga147": [2.17, 0.41, 1.7], "N126": [-2.8, 0.54, 0.94], "Ga111": [-2.84, 0.53, -1.01], "N132": [-0.62, 2.9, 0.93], "Ga110": [-1.95, -2.42, -0.98], "N125": [-1.96, -2.48, 0.93], "Ga119": [2.5, 2.12, -1.0], "Ga113": [1.07, -3.23, -0.86], "Ga143": [-0.55, -2.69, 2.3], "Ga118": [3.32, -0.97, -0.95], "N128": [0.97, -3.35, 1.21], "Ga84": [-1.06, 1.07, -3.63], "Ga83": [-0.18, -1.94, -3.61], "O229": [-0.43, -1.69, 3.76], "Ga87": [2.01, 0.31, -3.63], "H156": [-1.57, -4.02, 2.92]}}, {"charge": "+1", "net_spin_moment_mu_B": 1, "atoms": [{"atom": "Si267", "bonds_angstrom": {"N98": 1.766, "N102": 1.767, "N99": 1.783, "N131": 1.804}, "bond_angles_degrees": [105.3, 106.7, 109.5, 109.6, 112.2, 113.5], "iao_charge": 1.44}, {"atom": "H268", "bonds_angstrom": {"N131": 1.022}, "iao_charge": 0.25}, {"atom": "Ga144", "bonds_angstrom": {"N126": 1.966, "N132": 2.012, "O154": 2.056}, "bond_angles_degrees": [82.2, 105.4, 121.8], "iao_charge": 0.66, "iao_charge_in_the_clean_stack": 0.97}, {"atom": "N131", "bonds_angstrom": {"H268": 1.022, "Si267": 1.804, "Ga147": 2.048, "Ga143": 2.075}, "bond_angles_degrees": [96.9, 98.0, 105.6, 110.8, 119.7, 119.9], "iao_charge": -0.86, "iao_charge_in_the_clean_stack": -0.85}], "new_bonds_angstrom": {"N98–Si267": 1.77, "N99–Si267": 1.78, "N102–Si267": 1.77, "N131–Si267": 1.8, "N131–H268": 1.02, "Ga144–O154": 2.06}, "broken_bonds_angstrom": {"N131–Ga144": 2.99}, "largest_move_of_a_host_atom_angstrom": {"within 5 Å": 0.99, "beyond": 0.24}, "hirshfeld_spins": {"Ga144": 0.48, "N132": 0.1, "N126": 0.08}, "hyperfine_couplings_MHz": [{"atom": "Ga144", "isotope": "Ga-69", "isotropic": 3998.5, "principal_values": [3899.7, 3907.7, 4188.0]}, {"atom": "N132", "isotope": "N-14", "isotropic": 42.6, "principal_values": [37.4, 37.6, 52.6]}, {"atom": "O154", "isotope": "O-17", "isotropic": -30.6, "principal_values": [-47.1, -22.6, -22.2]}, {"atom": "H268", "isotope": "H-1", "isotropic": -19.6, "principal_values": [-37.7, -36.0, 15.0]}], "localised_orbitals": [{"eV": 1.25, "spin": "up", "filling": 1.0, "share_on_the_near_atoms": 0.77, "largest_shares": {"Ga144": 0.4, "H268": 0.11, "N132": 0.1, "N126": 0.09}}], "included_correction_for_periodic_images_eV": 0.08}, {"charge": "0", "net_spin_moment_mu_B": 0, "atoms": [{"atom": "Si267", "bonds_angstrom": {"N98": 1.767, "N102": 1.769, "N99": 1.78, "N131": 1.794}, "bond_angles_degrees": [105.5, 106.4, 109.7, 109.7, 112.4, 113.0], "iao_charge": 1.44}, {"atom": "H268", "bonds_angstrom": {"N131": 1.021}, "iao_charge": 0.26}, {"atom": "N131", "bonds_angstrom": {"H268": 1.021, "Si267": 1.794, "Ga147": 2.051, "Ga143": 2.09}, "bond_angles_degrees": [95.9, 101.3, 103.0, 110.1, 119.7, 121.2], "iao_charge": -0.86, "iao_charge_in_the_clean_stack": -0.85}, {"atom": "Ga144", "bonds_angstrom": {"N132": 2.204, "N126": 2.263}, "bond_angles_degrees": [92.2], "iao_charge": 0.37, "iao_charge_in_the_clean_stack": 0.97}], "new_bonds_angstrom": {"N98–Si267": 1.77, "N99–Si267": 1.78, "N102–Si267": 1.77, "N131–Si267": 1.79, "N131–H268": 1.02}, "broken_bonds_angstrom": {"N131–Ga144": 2.92}, "largest_move_of_a_host_atom_angstrom": {"within 5 Å": 1.11, "beyond": 0.15}, "localised_orbitals": [{"eV": 1.86, "spin": "both", "filling": 1.0, "share_on_the_near_atoms": 0.74, "largest_shares": {"Ga144": 0.41, "N126": 0.13, "N132": 0.12}}], "included_correction_for_periodic_images_eV": 0.0}], "hydrogen's_vibrations_in_r²SCAN": {"charge": "+2", "stretches_with_only_that_bond's_atoms_moving_per_cm": [{"bond": "N131–H268", "length_angstrom": 1.018, "with_H": {"harmonic": 3458, "anharmonic_fundamental": 3297}, "with_D": {"harmonic": 2527, "anharmonic_fundamental": 2440}}], "harmonic_modes_of_its_H_with_all_other_atoms_held_per_cm": [741, 945, 3355], "their_zero_point_energy_eV": {"H": 0.312, "D": 0.221}}, "higher_forms_with_the_passivant": {"charge +2": {"r²SCAN": [{"eV_higher": 0.41, "net_spin_moment_mu_B": 0, "new_bonds_angstrom": {"N98–Si267": 1.76, "N99–Si267": 1.78, "N102–Si267": 1.76, "N131–Si267": 1.83, "N131–H268": 1.02, "Ga144–O154": 1.92}, "broken_bonds_angstrom": {"N131–Ga144": 3.11}}, {"eV_higher": 0.49, "net_spin_moment_mu_B": 0, "new_bonds_angstrom": {"N98–Si267": 1.78, "N99–Si267": 1.79, "N101–H268": 1.01, "N102–Si267": 1.78, "N131–Si267": 1.81}, "broken_bonds_angstrom": {"Ga86–N101": 2.88}}, {"eV_higher": 0.59, "net_spin_moment_mu_B": 0, "new_bonds_angstrom": {"N98–Si267": 1.77, "N99–Si267": 1.78, "N102–Si267": 1.79, "N102–H268": 1.01, "N131–Si267": 1.79}, "broken_bonds_angstrom": {"Ga87–N102": 3.01}}, {"eV_higher": 0.81, "net_spin_moment_mu_B": 0, "new_bonds_angstrom": {"N98–Si267": 1.79, "N98–H268": 1.02, "N99–Si267": 1.78, "N102–Si267": 1.74, "Ga110–H268": 1.93, "N131–Si267": 1.8}, "broken_bonds_angstrom": {"N98–Ga110": 2.8}}, {"eV_higher": 0.85, "net_spin_moment_mu_B": 0, "new_bonds_angstrom": {"N98–Si267": 1.76, "N99–Si267": 1.81, "N99–H268": 1.02, "N102–Si267": 1.75, "Ga111–H268": 1.95, "N131–Si267": 1.8}, "broken_bonds_angstrom": {"N99–Ga111": 2.82}}, {"eV_higher": 1.17, "net_spin_moment_mu_B": 0, "new_bonds_angstrom": {"N71–H268": 1.03, "N98–Si267": 1.79, "N99–Si267": 1.81, "N102–Si267": 1.79, "N131–Si267": 1.79}}]}, "charge +1": {"HSE06": [{"eV_higher": 0.11, "net_spin_moment_mu_B": 1, "new_bonds_angstrom": {"N98–Si267": 1.78, "N99–Si267": 1.77, "N102–Si267": 1.76, "N131–Si267": 1.78, "N131–H268": 1.01, "Ga143–H156": 1.83}, "broken_bonds_angstrom": {"N131–Ga143": 3.21}}], "r²SCAN": [{"eV_higher": 0.16, "net_spin_moment_mu_B": 1, "new_bonds_angstrom": {"N98–Si267": 1.78, "N99–Si267": 1.77, "N102–Si267": 1.77, "N131–Si267": 1.78, "N131–H268": 1.02, "Ga143–H156": 1.84}, "broken_bonds_angstrom": {"N131–Ga143": 3.19}}, {"eV_higher": 0.95, "net_spin_moment_mu_B": 1, "new_bonds_angstrom": {"N98–Si267": 1.8, "N98–H268": 1.02, "N99–Si267": 1.79, "N102–Si267": 1.78, "N131–Si267": 1.75}, "broken_bonds_angstrom": {"Ga83–N98": 2.98}}, {"eV_higher": 1.04, "net_spin_moment_mu_B": 1, "new_bonds_angstrom": {"N98–Si267": 1.78, "N99–Si267": 1.79, "N102–Si267": 1.81, "N102–H268": 1.01, "N131–Si267": 1.75}, "broken_bonds_angstrom": {"Ga87–N102": 2.97}}, {"eV_higher": 1.67, "net_spin_moment_mu_B": 1, "new_bonds_angstrom": {"N98–Si267": 1.78, "N99–Si267": 1.81, "N102–Si267": 1.78, "N131–Si267": 1.84}}]}, "charge 0": {"HSE06": [{"eV_higher": 0.12, "net_spin_moment_mu_B": 0, "new_bonds_angstrom": {"N98–Si267": 1.81, "N99–Si267": 1.97, "N102–Si267": 1.81, "Ga113–H268": 1.92, "N131–Si267": 1.87, "Si267–H268": 1.59}}], "r²SCAN": [{"eV_higher": 0.17, "net_spin_moment_mu_B": 0, "new_bonds_angstrom": {"N98–Si267": 1.82, "N99–Si267": 1.96, "N102–Si267": 1.81, "Ga113–H268": 1.91, "N131–Si267": 1.87, "Si267–H268": 1.59}}, {"eV_higher": 1.66, "net_spin_moment_mu_B": 0, "new_bonds_angstrom": {"N98–Si267": 1.81, "N98–H268": 1.02, "N99–Si267": 1.8, "N102–Si267": 1.79, "N131–Si267": 1.72}, "broken_bonds_angstrom": {"Ga83–N98": 2.93}}]}}, "binding_energy_in_a_second_code_eV": {"about": "r²SCAN single points on the same structures, against a free H atom, with both cells in charge 0 and no correction for their images.", "VASP 6.6.1": 1.3, "our DFT code": 1.29}, "run_times": ["r²SCAN relaxation in our DFT code, 28 runs (266 to 267 atoms): 59 to 561 s each on 16 vCPUs (AMD EPYC, Intel Xeon).", "search of the defect's forms with the learned potential PET-MAD, 6 runs (266 to 267 atoms): 160 to 942 s each on 16 vCPUs (AMD EPYC, Intel Xeon).", "r²SCAN single point with a search for lower states in our DFT code, 4 runs (266 to 267 atoms): 203 to 272 s each on 16 vCPUs (AMD EPYC).", "r²SCAN rough single points on the proposed forms in our DFT code, 18 runs (266 to 267 atoms): 78 to 391 s each on 16 vCPUs (AMD EPYC, AMD EPYC 9755, Intel Xeon).", "r²SCAN relaxation in our DFT code, 40 runs (266 to 267 atoms): 11 to 30 s each on one H100.", "relaxations with a learned potential, and not DFT, 19 runs (266 to 267 atoms): 4 to 17 s each on one shared H100.", "r²SCAN single point with a search for lower states in our DFT code, 6 runs (266 to 267 atoms): 13 to 17 s each on one H100.", "HSE06 relaxation in our DFT code (266 atoms): 371 s on 16 vCPUs (AMD EPYC).", "HSE06 single point with a search for lower states in our DFT code, 3 runs (266 to 267 atoms): 37 to 42 s each on one H200.", "HSE06 relaxation in our DFT code, 9 runs (266 to 267 atoms): 15 to 33 s each on one H100.", "HSE06 single point with a search for lower states in our DFT code, 7 runs (266 to 267 atoms): 41 to 65 s each on one H100.", "HISS single point with a search for lower states in our DFT code, 6 runs (266 to 267 atoms): 55 to 114 s each on one H100.", "HISS single point with a search for lower states in our DFT code (266 atoms): 93 s on one H200.", "TASK single point with a search for lower states in our DFT code, 6 runs (266 to 267 atoms): 13 to 22 s each on one H100.", "TASK single point with a search for lower states in our DFT code (266 atoms): 142 s on 16 vCPUs (AMD EPYC).", "r²SCAN displacements of hydrogen in our DFT code (267 atoms): 814 s on 16 vCPUs (AMD EPYC 9755).", "HSE06 relaxation in our DFT code, 4 runs (267 atoms): 19 to 29 s each on one H200."]}